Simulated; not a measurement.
{"formula": "FeTiV4O12", "space_group": "C2", "property": "band gap and magnetic moments under pressure", "method": {"name": "r²SCAN+U (U = 2.5 eV on Fe, 1.4 eV on Ti and 1 eV on V), from cells of slightly less and more volume with the shape and atoms relaxed, at 0 K", "program": "dft", "known_error": "In our tests of r²SCAN on nine mostly stiff crystals without moments, the gap's dE/d ln V was on average 1.0 eV from the measured one and its dE/dP 7 meV per GPa, though a soft crystal's error per GPa can be many times that, and those tests say nothing of a magnet's slopes."}, "notes": ["The remaining notes are on the crystal's structure and ground state.", "In our tests on oxides, the gap in r²SCAN with a U missed measured ones by 0.5 eV on average, and was about as often too wide as too narrow.", "r²SCAN+U can choose the wrong magnetic order, or give one to a crystal that really has none."], "caution": "Some of these results are doubtful; see the notes after them.", "structure": {"cell": {"a": 10.502, "b": 8.936, "c": 5.529, "beta": 108.79}, "sites": [["Fe", "2a", 0, -0.0052, 0], ["Ti", "2b", 0, 0.1675, 0.5], ["V", "4c", 0.2166, 0.6889, 0.0477], ["V", "4c", 0.2191, 0.4819, 0.5706], ["O", "4c", 0.1027, 0.0229, 0.3898], ["O", "4c", 0.1105, 0.165, 0.8641], ["O", "4c", 0.127, 0.3262, 0.468], ["O", "4c", 0.1504, 0.6238, 0.7399], ["O", "4c", 0.1614, 0.5897, 0.2529], ["O", "4c", 0.1823, 0.8766, 0.0723]], "relaxed_in": "r²SCAN+U (U = 2.5 eV on Fe, 1.4 eV on Ti and 1 eV on V)", "starting_structure": "a calculated one from the Alexandria database"}, "values": {"gap_slope_with_pressure_meV_per_GPa": 11.6, "gap_slope_with_log_volume_eV": -0.58, "least_direct_gap_slope_with_log_volume_eV": null, "log_moment_slope_with_log_volume": 0.06, "hydrostatic_bulk_modulus_GPa": 50.2}, "ground_state": {"method": "r²SCAN+U", "program": "dft", "energy_above_hull_meV_per_atom": 62, "band_gap_eV": 1.07, "magnetic_order": "antiferromagnetic", "kind_of_order_is_decided_in_this_method": false}, "notes_on_the_results": {"notes": ["With 2% less and more volume (steps of 0.02 in ln V), and the shape and atoms relaxed, in the same magnetic order, the pressure changes by +1.03 and −0.98 GPa, which is a bulk modulus of 50.2 GPa. Each 1% of volume changes a by 0.18%, b by 0.35% and c by 0.30%, and the angles too.", "The r²SCAN+U gap changes by +15 meV when squeezed and by −8 meV when stretched, so dE/d ln V is −0.58 eV and dE/dP is 11.6 meV per GPa. The two sides differ, so that slope is rough.", "The least direct gap changes by +19 meV when squeezed and by −7 meV when stretched. Those make no single slope. The squeezed side alone gives a dE/d ln V of −0.97 eV and the stretched side −0.35, and neither counts as a result.", "The integral of the spin density's size, which is 0.35 μB per atom, changes by −0.09% when squeezed and by +0.14% when stretched, so d ln m/d ln V is 0.06.", "A slope of under 1 eV in the volume is within the method's error, so even its sign is unsure.", "The remaining notes are on the crystal's structure and ground state.", "The magnetic order is undecided, since the lowest states are too close to rank with confidence.", "The gap depends on the order: in r²SCAN+U and on the same k-points, another state, with a net moment of 6.0 μB per formula unit, has a gap that is 0.12 eV narrower."]}, "run_times": {"this_property": ["r²SCAN+U relaxation in a fixed cell, 9 runs (36 atoms, 96 k-points, spin-polarised): from 3.7 min (5 steps) to 6.6 min (7 steps) on 16 vCPUs (AMD EPYC), summing to 44 min.", "r²SCAN+U single point with band energies, 3 runs (36 atoms, 96 k-points, spin-polarised): from 89 s (bands at 47 k-points) to 1.9 min (bands at 48 k-points) on 16 vCPUs (AMD EPYC), summing to 5.2 min.", "Together these used 13 vCPU-hours."]}}